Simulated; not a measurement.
{"formula": "Ru2In2Ga", "space_group": "P4/mbm", "property": "plasma frequency and Fermi velocity", "method": {"name": "r²SCAN", "program": "The DFT code and BoltzTraP2 26.3.1", "known_error": "In our tests on 28 metals, its plasma frequencies missed the measured ones by 13% in the median and were mostly too high, most of all in the magnets Fe and FeSn, at 1.7 and 2.6 times the measured."}, "notes": ["BoltzTraP2 interpolated the bands from 294 irreducible k-points. The sums over the Fermi surface are at 300 K, without spin–orbit coupling. The plasma frequency is Drude's, unscreened. All electrons are taken to have one mean free path λ, which isn't calculated. Correlations that make electrons heavier are left out."], "structure": {"cell": {"a": 6.498, "c": 4.109}, "sites": [["Ru", "4g", 0.1458, 0.6458, 0], ["In", "4h", 0.3392, 0.8392, 0.5], ["Ga", "2a", 0, 0, 0]], "relaxed_in": "r²SCAN", "starting_structure": "a calculated one from the Alexandria database"}, "values": {"plasma_frequency_eV": 3.87, "rms_fermi_velocity_1e5_m_per_s": 4.91, "resistivity_times_mean_free_path_1e-16_ohm_m2": 18.7, "lowest_plasma_frequency_eV": 2.15, "highest_plasma_frequency_eV": 5.97, "resistivity_times_mean_free_path_along_best_axis_1e-16_ohm_m2": 7.77, "resistivity_times_mean_free_path_along_worst_axis_1e-16_ohm_m2": 62.8}, "ground_state": {"method": "r²SCAN", "program": "dft", "energy_above_hull_meV_per_atom": 74, "magnetic_order": "none"}, "notes_on_the_results": {"notes": ["The plasma frequency is 2.15 eV in the ab plane and 5.97 along c, with a root mean square of 3.87. On their own k-mesh, these sums have 0.41 states per eV and atom at the Fermi level.", "The resistivity times λ is 62.8 × 10⁻¹⁶ Ω m² in the ab plane and 7.77 along c, with a harmonic mean of 18.7."]}, "run_times": {"this_property": ["r²SCAN single point with band energies (10 atoms, 250 k-points, bands at 54 k-points): 13 s on 4 vCPUs (Intel Xeon).", "r²SCAN single point with band energies, 4 runs (10 atoms, 250 k-points): from 5 s (bands at 120 k-points) to 18 s (bands at 320 k-points) on 16 vCPUs, summing to 48 s.", "BoltzTraP2, band interpolation and Boltzmann transport, 3 runs (10 atoms): from 3 s (7 bands, 54 irreducible k-points) to 6 s (8 bands, 294 irreducible k-points) on 4 vCPUs (Intel Xeon), summing to 15 s.", "Together these used 15 vCPU-minutes."]}}